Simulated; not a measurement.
{"formula": "La2Ir3AuGa4", "space_group": "P-4m2", "property": "optical response and colour of a metal", "method": {"name": "r²SCAN", "program": "dft", "known_error": "In our tests on 21 metals, its reflectance near 633 nm missed the measured one by 4 percentage points in the median, but by 19 to 28 in copper, TiN and AuAl₂, and in an earlier test by 38 in VN."}, "notes": ["The spectrum is that of independent particles, without local fields or spin–orbit coupling. The free electrons' damping isn't calculated, but taken as 0.1 eV. The transitions between bands are smeared by 0.1 eV, and their lifetimes, which would smooth peaks and dips, are left out.", "A reflectance is a flat surface's at normal incidence, and the colour is that of its mirror reflection in daylight. They and ε are means over polarisations. The film is free-standing and has that mean ε, and the sunlight is AM1.5G. The sphere is far smaller than the wavelength, and a value for a range is a mean over photon energy. The dip is the lowest clear local minimum from 390 to 750 nm, and its place is only rough.", "r²SCAN misplaces the f levels of La, so the transitions from or to them are unreliable.", "The lowest plasmon is taken as the first energy at which ε₁ rises through zero with an ε₂ under 2, or under 5 if that zero is sharp. The strongest peak of energy loss can lie far higher. Over 8 eV ε₁ often grazes zero, so the plasmon can be many eV wide, and another zero could have counted. Its energy hasn't been tested against measurement."], "structure": {"cell": {"a": 4.246, "c": 10.695}, "sites": [["La", "2g", 0, 0.5, 0.2573], ["Ir", "1a", 0, 0, 0], ["Ir", "2g", 0, 0.5, 0.6314], ["Au", "1b", 0.5, 0.5, 0], ["Ga", "1c", 0.5, 0.5, 0.5], ["Ga", "1d", 0, 0, 0.5], ["Ga", "2g", 0, 0.5, 0.866]], "relaxed_in": "r²SCAN", "starting_structure": "a calculated one from the Alexandria database"}, "values": {"unscreened_plasma_energy_of_free_electrons_eV": 3.9, "least_unscreened_plasma_energy_over_polarisations_eV": 2.62, "polarisation_of_plasmon_and_onset": "across c", "lowest_plasmon_eV": 13.61, "interband_onset_eV": null, "reflectance_percent": {"450 nm": 53, "550 nm": 51, "633 nm": 53, "650 nm": 54}, "permittivity_at_633_nm": {"ε1": -2.2, "ε2": 16}, "dip_in_reflectance": {"wavelength_nm": 580, "reflectance_percent": 49}, "interband_ε2": {"0.5 eV": 69, "0.75 eV": 50, "1 eV": 32, "1.25 eV": 25, "1.5 eV": 25, "2 eV": 16, "3 eV": 12, "5 eV": 8.4}, "plasmonic_quality_−ε1/ε2_at_633_nm": 0.13, "colour_CIELAB": {"L*": 77, "a*": -1, "b*": -1, "C*": 2}, "sunlight_absorbed_by_an_opaque_piece_percent": 40, "daylight_through_a_10_nm_film_percent": 26, "width_of_hyperbolic_range_eV": 0.0, "absorption_of_a_small_sphere_in_water_um2_per_um3": {"400 to 700 nm": 17, "700 to 1350 nm": 5.6}, "mean_interband_ε2_from_800_to_2500_nm": 37}, "ground_state": {"method": "r²SCAN", "program": "dft", "energy_above_hull_meV_per_atom": 56, "magnetic_order": "none"}, "notes_on_the_results": {"notes": ["The free electrons' plasma energy is 3.90 eV (4.4 across c and 2.6 along c). The plasmon is given for light polarised across c, where the crystal conducts best. That polarisation's ε₁ first rises through zero at 4.13 eV, but with an ε₂ of 7.2 that is too damped to count as a plasmon. The lowest zero that is sharp, or has little loss, is the plasmon at 13.61 eV.", "For light polarised across c, the ε₂ of the transitions between bands is already over 1 at 0.3 eV, the lowest energy that is looked at, so no onset is given. A clear window, in which it stays under 1 just above the plasmon, is looked for only where the plasmon lies under 5 eV.", "At 633 nm, depending on the polarisation, it reflects 54% across c and 52% along c, a contrast of 3 points by the unrounded values.", "The absorption of a small sphere of it in water has no strong, clear peak between 0.5 and 5 eV, but rises to 54 μm² per μm³ by 5 eV. The sphere's plasmon needs ε₁ near −3.5 and a small ε₂.", "From 6.83 eV to 7.70 eV, ε₁ is negative for one polarisation and positive for another, and that is the widest of several such stretches. But to count as hyperbolic it has to be larger in size than ε₂ in both, and no such range is 0.05 eV wide. Within that stretch it comes nearest at 7.01 eV, where ε is 0.46 + 6.0i across c and −0.56 + 6.8i along c."]}, "run_times": {"this_property": ["r²SCAN single point with independent-particle optics (10 atoms, 294 k-points, 147-point k-mesh for the optics, 172 bands, k·p interpolation between the k-points): 2.3 min on 4 vCPUs (AMD EPYC)."]}}